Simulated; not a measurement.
{"formula": "Tm2AlSi2", "space_group": "Immm", "property": "plasma frequency and Fermi velocity", "method": {"name": "r²SCAN", "program": "Our DFT code and BoltzTraP2 26.3.1", "known_error": "In our tests on 28 metals, its plasma frequencies missed the measured ones by 13% in the median and were mostly too high, most of all in the magnets Fe and FeSn, at 1.7 and 2.6 times the measured."}, "notes": ["BoltzTraP2 interpolated the bands from 331 irreducible k-points. The sums over the Fermi surface are at 300 K, without spin–orbit coupling. The plasma frequency is Drude's, unscreened. All electrons are taken to have one mean free path λ, which isn't calculated. Correlations that make electrons heavier are left out.", "The remaining notes are on the crystal's structure and ground state.", "Tm is calculated as trivalent, with its 4f electrons held in the core, so their moment and levels are left out. Its PAW file is pslibrary's, regenerated with an added f projector that was set by agreement with VASP."], "values": {"plasma_frequency_eV": 4.28, "rms_fermi_velocity_1e5_m_per_s": 5.38, "resistivity_times_mean_free_path_1e-16_ohm_m2": 16.2, "lowest_plasma_frequency_eV": 3.28, "highest_plasma_frequency_eV": 5.43, "resistivity_times_mean_free_path_along_best_axis_1e-16_ohm_m2": 10.5, "resistivity_times_mean_free_path_along_worst_axis_1e-16_ohm_m2": 25.5}, "structure": {"cell": {"a": 4.026, "b": 5.65, "c": 8.534}, "sites": [["Tm", "4i", 0, 0, 0.2893], ["Al", "2b", 0, 0.5, 0.5], ["Si", "4g", 0, 0.2893, 0]], "relaxed_in": "r²SCAN", "starting_structure": "a measured one from the Crystallography Open Database"}, "ground_state": {"method": "r²SCAN", "program": "our DFT code", "energy_above_hull_meV_per_atom": 0, "magnetic_order_without_4f_moments": "none"}, "notes_on_the_results": {"notes": ["The plasma frequency is 5.43 eV along b, 3.84 along a and 3.28 along c, with a root mean square of 4.28. On their own k-mesh, these sums have 0.47 states per eV and atom at the Fermi level.", "The resistivity times λ is 10.5 × 10⁻¹⁶ Ω m² along b, 19.6 along a and 25.5 along c, with a harmonic mean of 16.2."]}, "run_times": {"this_property": ["Our DFT code, r²SCAN single point with band energies, 3 runs (5 atoms, 576 k-points): from 10 s (bands at 136 k-points) to 19 s (bands at 320 k-points) on 4 vCPUs (AMD EPYC), summing to 43 s.", "BoltzTraP2, band interpolation and Boltzmann transport, 2 runs (5 atoms, 3 bands): 7 s (136 irreducible k-points) and 8 s (331 irreducible k-points) on 4 vCPUs (Intel Xeon).", "Together these used 3.9 vCPU-minutes."]}}